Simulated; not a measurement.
{"material": "Al₀.₇₅Ga₀.₂₅N/Al₀.₅₆₂₅Ga₀.₄₃₇₅N on AlN(0001)", "family": "junctions of wurtzite nitrides and oxides", "design": {"substrate": "AlN", "face": "0001", "first": "Al0.75Ga0.25N", "second": "Al0.5625Ga0.4375N"}, "junction": "Al₀.₇₅Ga₀.₂₅N/Al₀.₅₆₂₅Ga₀.₄₃₇₅N on AlN(0001)", "substrate": "AlN", "face": "0001", "method": "VASP. Each layer is strained to the substrate's lattice and relaxed in r²SCAN+rVV10. Its band edges are HSE06's, plus the shift that spin–orbit coupling gives the valence edge in r²SCAN. A superlattice of the two, relaxed in r²SCAN, lines them up. An alloy's conduction edge is the centre of its lowest unfolded valley.", "check_against_measurements": {"summary": "Against ten measured wurtzite junctions, all with GaN or ZnO as one side, changes in the barrier for holes were worse than predicting none. That comes from ScAlN on GaN, which missed a second-hand value (Jin et al., 2020, as quoted by Lonergan et al., 2026) by 0.79 eV. Our DFT code gives the same barrier within 0.01, and the cause is unchecked. Scandium was left out of these rules after that was seen. The other nine missed by 0.07 on average, where their measured barriers average only 0.11 and none is over 0.25, so they miss the bar too. Of four barriers for electrons, two came out at about half the measured value, and one at over twice it. Larger barriers are unchecked, and the gaps weren't scored.", "properties": {"barrier for electrons": {"bar": "missed, with only four measured junctions against the six needed, which were 0.18 eV off on barriers that average 0.33", "least_change_taken_as_resolved": "0.35 eV"}, "barrier for holes": {"bar": "missed, with an error in a change of 0.25 eV, or 0.09 without one junction with scandium, where predicting no change has 0.17 and the bar is half of that", "least_change_taken_as_resolved": "0.35 eV"}}, "failed": {"barrier for holes, counting one junction with scandium, which was then left out of the family": "an error in a change of 0.25 eV, against a bar of 0.09 and 0.17 for predicting no change"}}, "limits": "The atoms are at rest and the interfaces abrupt. Each layer is taken as coherent and uniform, whether or not it could be grown so. This method's gaps are mostly too small, by up to about 0.3 eV in cubic III–V compounds, 0.5 in cubic II–VI ones and 0.9 in ZnO, so it can close a narrow gap that is really open. On this polar face the layers' polarisation gives them fields. The barriers are the steps at the interfaces, without those. An alloy's small cell can split its top valence bands without any strain, which lifts its valence edge. The small cell also mixes the valleys, so the conduction edge can lie 0.3 eV above the cell's lowest level, and is then uncertain by about 0.1. The line-up is the mean over two cuts of the alloy's cell, of which the first is shown.", "definition": "A barrier is the step in energy that a carrier meets in passing from the first layer into the second, as the mean of the superlattice's two interfaces. For electrons it is the second layer's conduction edge less the first's, and for holes the first layer's valence edge less the second's.", "barriers_eV": {"HSE06": {"electrons": -0.271, "holes": -0.236}, "HSE06 with spin–orbit coupling": {"electrons": -0.271, "holes": -0.232}}, "alignment_as_calculated": "of type I, with both carriers in the second layer, though its smaller barrier is near enough to zero for the method's error to change the type", "fields_along_0001_in_the_superlattices_layers_MV_per_cm": [0.8, -1.4], "first_layer": {"material": "Al0.75Ga0.25N", "cell": "one special quasirandom structure of 32 atoms", "unstrained_a_by_Vegards_law_A": 3.122, "mean_strain_in_plane_percent": -0.64, "strain_along_growth_axis_percent": 0.47, "mean_tensile_stress_in_plane_GPa": -2.9, "mean_bond_lengths_A": {"Al–N": 1.885, "Ga–N": 1.936}, "band_gap_eV": {"HSE06": 5.045, "HSE06 with spin–orbit coupling": 5.042}, "HSE06_valleys_above_conduction_edge_eV": {"Γ": [0.0], "U": [1.04, 1.05, 1.03], "K": [1.27], "M": [1.9, 1.92, 1.9]}, "r2SCAN_splitting_of_top_two_valence_bands_by_strain_and_the_cells_low_symmetry_eV": 0.013, "structure_before_relaxing": {"cell_A": [[6.204, 0.0, 0.0], [-3.102, 5.373, 0.0], [0.0, 0.0, 10.085]], "symbols": ["Al", "N", "Al", "N", "Al", "N", "Ga", "N", "Al", "N", "Ga", "N", "Al", "N", "Al", "N", "Al", "N", "Al", "N", "Al", "N", "Ga", "N", "Al", "N", "Al", "N", "Ga", "N", "Al", "N"], "positions_A": [[-0.0, 1.791, 1.261], [-0.0, 1.791, 3.152], [1.551, 0.895, 3.782], [1.551, 0.895, 0.63], [-0.0, 1.791, 6.303], [-0.0, 1.791, 8.194], [1.551, 0.895, 8.824], [1.551, 0.895, 5.673], [-1.551, 4.477, 1.261], [-1.551, 4.477, 3.152], [-0.0, 3.582, 3.782], [-0.0, 3.582, 0.63], [-1.551, 4.477, 6.303], [-1.551, 4.477, 8.194], [-0.0, 3.582, 8.824], [-0.0, 3.582, 5.673], [3.102, 1.791, 1.261], [3.102, 1.791, 3.152], [4.653, 0.895, 3.782], [4.653, 0.895, 0.63], [3.102, 1.791, 6.303], [3.102, 1.791, 8.194], [4.653, 0.895, 8.824], [4.653, 0.895, 5.673], [1.551, 4.477, 1.261], [1.551, 4.477, 3.152], [3.102, 3.582, 3.782], [3.102, 3.582, 0.63], [1.551, 4.477, 6.303], [1.551, 4.477, 8.194], [3.102, 3.582, 8.824], [3.102, 3.582, 5.673]]}, "structure_after_relaxing": {"cell_A": [[6.204, 0.0, 0.0], [-3.102, 5.373, 0.0], [0.0, 0.0, 10.094]], "symbols": ["Al", "N", "Al", "N", "Al", "N", "Ga", "N", "Al", "N", "Ga", "N", "Al", "N", "Al", "N", "Al", "N", "Al", "N", "Al", "N", "Ga", "N", "Al", "N", "Al", "N", "Ga", "N", "Al", "N"], "positions_A": [[0.001, 1.794, 1.264], [0.003, 1.752, 3.15], [1.551, 0.893, 3.774], [1.554, 0.898, 0.689], [0.001, 1.785, 6.287], [-0.001, 1.828, 8.176], [1.553, 0.898, 8.829], [1.551, 0.891, 5.681], [-1.554, 4.474, 1.252], [-1.586, 4.497, 3.14], [-0.002, 3.583, 3.773], [-0.003, 3.579, 0.644], [-1.557, 4.478, 6.299], [-1.554, 4.439, 8.198], [-0.007, 3.58, 8.833], [-0.033, 3.565, 5.714], [3.1, 1.797, 1.276], [3.099, 1.792, 3.172], [4.653, 0.896, 3.762], [4.65, 0.9, 0.701], [3.102, 1.793, 6.272], [3.102, 1.832, 8.163], [4.65, 0.906, 8.843], [4.654, 0.93, 5.659], [1.553, 4.471, 1.249], [1.585, 4.493, 3.144], [3.104, 3.582, 3.765], [3.105, 3.576, 0.64], [1.559, 4.478, 6.307], [1.553, 4.441, 8.259], [3.108, 3.578, 8.835], [3.137, 3.566, 5.654]]}}, "second_layer": {"material": "Al0.5625Ga0.4375N", "cell": "one special quasirandom structure of 32 atoms", "unstrained_a_by_Vegards_law_A": 3.137, "mean_strain_in_plane_percent": -1.12, "strain_along_growth_axis_percent": 0.74, "mean_tensile_stress_in_plane_GPa": -5.2, "mean_bond_lengths_A": {"Al–N": 1.882, "Ga–N": 1.933}, "band_gap_eV": {"HSE06": 4.539, "HSE06 with spin–orbit coupling": 4.539}, "HSE06_valleys_above_conduction_edge_eV": {"Γ": [0.0], "U": [1.28, 1.28, 1.27], "K": [1.61], "M": [2.23, 2.23, 2.22]}, "r2SCAN_splitting_of_top_two_valence_bands_by_strain_and_the_cells_low_symmetry_eV": 0.022, "structure_before_relaxing": {"cell_A": [[6.204, 0.0, 0.0], [-3.102, 5.373, 0.0], [0.0, 0.0, 10.192]], "symbols": ["Al", "N", "Al", "N", "Ga", "N", "Al", "N", "Ga", "N", "Al", "N", "Al", "N", "Ga", "N", "Al", "N", "Ga", "N", "Al", "N", "Ga", "N", "Ga", "N", "Al", "N", "Al", "N", "Ga", "N"], "positions_A": [[-0.0, 1.791, 1.274], [-0.0, 1.791, 3.185], [1.551, 0.895, 3.822], [1.551, 0.895, 0.637], [-0.0, 1.791, 6.37], [-0.0, 1.791, 8.281], [1.551, 0.895, 8.918], [1.551, 0.895, 5.733], [-1.551, 4.477, 1.274], [-1.551, 4.477, 3.185], [-0.0, 3.582, 3.822], [-0.0, 3.582, 0.637], [-1.551, 4.477, 6.37], [-1.551, 4.477, 8.281], [-0.0, 3.582, 8.918], [-0.0, 3.582, 5.733], [3.102, 1.791, 1.274], [3.102, 1.791, 3.185], [4.653, 0.895, 3.822], [4.653, 0.895, 0.637], [3.102, 1.791, 6.37], [3.102, 1.791, 8.281], [4.653, 0.895, 8.918], [4.653, 0.895, 5.733], [1.551, 4.477, 1.274], [1.551, 4.477, 3.185], [3.102, 3.582, 3.822], [3.102, 3.582, 0.637], [1.551, 4.477, 6.37], [1.551, 4.477, 8.281], [3.102, 3.582, 8.918], [3.102, 3.582, 5.733]]}, "structure_after_relaxing": {"cell_A": [[6.204, 0.0, 0.0], [-3.102, 5.373, 0.0], [0.0, 0.0, 10.199]], "symbols": ["Al", "N", "Al", "N", "Ga", "N", "Al", "N", "Ga", "N", "Al", "N", "Al", "N", "Ga", "N", "Al", "N", "Ga", "N", "Al", "N", "Ga", "N", "Ga", "N", "Al", "N", "Al", "N", "Ga", "N"], "positions_A": [[0.009, 1.787, 1.278], [0.037, 1.81, 3.177], [1.554, 0.9, 3.82], [1.554, 0.93, 0.623], [0.01, 1.79, 6.368], [0.034, 1.77, 8.307], [1.557, 0.893, 8.92], [1.587, 0.879, 5.705], [-1.553, 4.483, 1.301], [-1.553, 4.477, 3.256], [-0.002, 3.576, 3.831], [-0.002, 3.547, 0.659], [-1.551, 4.482, 6.342], [-1.552, 4.522, 8.24], [-0.004, 3.59, 8.915], [-0.002, 3.615, 5.72], [3.093, 1.789, 1.28], [3.064, 1.814, 3.172], [4.651, 0.905, 3.825], [4.651, 0.932, 0.688], [3.094, 1.792, 6.359], [3.064, 1.77, 8.247], [4.644, 0.895, 8.926], [4.62, 0.882, 5.769], [1.553, 4.473, 1.301], [1.554, 4.436, 3.245], [3.105, 3.573, 3.841], [3.105, 3.544, 0.649], [1.552, 4.471, 6.342], [1.55, 4.479, 8.228], [3.104, 3.581, 8.904], [3.105, 3.577, 5.741]]}}, "superlattice_before_relaxing": {"cell_A": [[6.204, 0.0, 0.0], [-3.102, 5.373, 0.0], [0.0, 0.0, 30.438]], "symbols": ["Al", "N", "Al", "N", "Al", "N", "Ga", "N", "Al", "N", "Ga", "N", "Al", "N", "Al", "N", "Al", "N", "Al", "N", "Al", "N", "Ga", "N", "Al", "N", "Al", "N", "Ga", "N", "Al", "N", "Al", "N", "Al", "N", "Al", "N", "Ga", "N", "Al", "N", "Al", "N", "Al", "N", "Al", "N", "Al", "N", "Al", "N", "Ga", "N", "Al", "N", "Ga", "N", "Al", "N", "Al", "N", "Ga", "N", "Al", "N", "Ga", "N", "Al", "N", "Ga", "N", "Ga", "N", "Al", "N", "Al", "N", "Ga", "N", "Al", "N", "Al", "N", "Ga", "N", "Al", "N", "Al", "N", "Ga", "N", "Ga", "N", "Al", "N"], "positions_A": [[0.001, 1.794, 1.264], [0.003, 1.752, 3.15], [1.551, 0.893, 3.774], [1.554, 0.898, 0.689], [0.001, 1.785, 6.287], [-0.001, 1.828, 8.176], [1.553, 0.898, 8.829], [1.551, 0.891, 5.681], [-1.554, 4.474, 1.252], [-1.586, 4.497, 3.14], [-0.002, 3.583, 3.773], [-0.003, 3.579, 0.644], [-1.557, 4.478, 6.299], [-1.554, 4.439, 8.198], [-0.007, 3.58, 8.833], [-0.033, 3.565, 5.714], [3.1, 1.797, 1.276], [3.099, 1.792, 3.172], [4.653, 0.896, 3.762], [4.65, 0.9, 0.701], [3.102, 1.793, 6.272], [3.102, 1.832, 8.163], [4.65, 0.906, 8.843], [4.654, 0.93, 5.659], [1.553, 4.471, 1.249], [1.585, 4.493, 3.144], [3.104, 3.582, 3.765], [3.105, 3.576, 0.64], [1.559, 4.478, 6.307], [1.553, 4.441, 8.259], [3.108, 3.578, 8.835], [3.137, 3.566, 5.654], [0.001, 1.794, 11.358], [0.003, 1.752, 13.244], [1.551, 0.893, 13.867], [1.554, 0.898, 10.783], [-1.554, 4.474, 11.345], [-1.586, 4.497, 13.233], [-0.002, 3.583, 13.866], [-0.003, 3.579, 10.738], [3.1, 1.797, 11.369], [3.099, 1.792, 13.266], [4.653, 0.896, 13.856], [4.65, 0.9, 10.794], [1.553, 4.471, 11.342], [1.585, 4.493, 13.237], [3.104, 3.582, 13.859], [3.105, 3.576, 10.734], [0.009, 1.787, 16.418], [0.037, 1.81, 18.317], [1.554, 0.9, 18.96], [1.554, 0.93, 15.763], [0.01, 1.79, 21.509], [0.034, 1.77, 23.448], [1.557, 0.893, 24.06], [1.587, 0.879, 20.846], [-1.553, 4.483, 16.441], [-1.553, 4.477, 18.396], [-0.002, 3.576, 18.971], [-0.002, 3.547, 15.8], [-1.551, 4.482, 21.482], [-1.552, 4.522, 23.38], [-0.004, 3.59, 24.056], [-0.002, 3.615, 20.861], [3.093, 1.789, 16.42], [3.064, 1.814, 18.313], [4.651, 0.905, 18.965], [4.651, 0.932, 15.828], [3.094, 1.792, 21.499], [3.064, 1.77, 23.388], [4.644, 0.895, 24.066], [4.62, 0.882, 20.91], [1.553, 4.473, 16.442], [1.554, 4.436, 18.385], [3.105, 3.573, 18.982], [3.105, 3.544, 15.79], [1.552, 4.471, 21.483], [1.55, 4.479, 23.368], [3.104, 3.581, 24.044], [3.105, 3.577, 20.882], [0.009, 1.787, 26.617], [0.037, 1.81, 28.516], [1.554, 0.9, 29.159], [1.554, 0.93, 25.962], [-1.553, 4.483, 26.64], [-1.553, 4.477, 28.595], [-0.002, 3.576, 29.17], [-0.002, 3.547, 25.998], [3.093, 1.789, 26.619], [3.064, 1.814, 28.511], [4.651, 0.905, 29.164], [4.651, 0.932, 26.027], [1.553, 4.473, 26.641], [1.554, 4.436, 28.584], [3.105, 3.573, 29.18], [3.105, 3.544, 25.988]]}, "superlattice_after_relaxing": {"cell_A": [[6.204, 0.0, 0.0], [-3.102, 5.373, 0.0], [0.0, 0.0, 30.438]], "symbols": ["Al", "N", "Al", "N", "Al", "N", "Ga", "N", "Al", "N", "Ga", "N", "Al", "N", "Al", "N", "Al", "N", "Al", "N", "Al", "N", "Ga", "N", "Al", "N", "Al", "N", "Ga", "N", "Al", "N", "Al", "N", "Al", "N", "Al", "N", "Ga", "N", "Al", "N", "Al", "N", "Al", "N", "Al", "N", "Al", "N", "Al", "N", "Ga", "N", "Al", "N", "Ga", "N", "Al", "N", "Al", "N", "Ga", "N", "Al", "N", "Ga", "N", "Al", "N", "Ga", "N", "Ga", "N", "Al", "N", "Al", "N", "Ga", "N", "Al", "N", "Al", "N", "Ga", "N", "Al", "N", "Al", "N", "Ga", "N", "Ga", "N", "Al", "N"], "positions_A": [[0.007, 1.788, 1.255], [0.006, 1.749, 3.142], [1.552, 0.892, 3.771], [1.553, 0.9, 0.63], [0.001, 1.785, 6.285], [-0.0, 1.829, 8.175], [1.553, 0.898, 8.833], [1.551, 0.891, 5.678], [-1.554, 4.48, 1.233], [-1.585, 4.5, 3.125], [-0.004, 3.582, 3.766], [0.001, 3.576, 0.645], [-1.557, 4.477, 6.297], [-1.554, 4.439, 8.198], [-0.007, 3.58, 8.836], [-0.034, 3.565, 5.709], [3.095, 1.791, 1.263], [3.097, 1.789, 3.16], [4.653, 0.896, 3.756], [4.651, 0.899, 0.691], [3.103, 1.793, 6.271], [3.102, 1.833, 8.164], [4.65, 0.905, 8.844], [4.654, 0.931, 5.654], [1.554, 4.471, 1.249], [1.585, 4.494, 3.14], [3.106, 3.581, 3.755], [3.102, 3.573, 0.639], [1.559, 4.477, 6.305], [1.553, 4.44, 8.258], [3.108, 3.578, 8.839], [3.139, 3.565, 5.647], [-0.0, 1.793, 11.365], [-0.001, 1.752, 13.25], [1.551, 0.898, 13.875], [1.553, 0.898, 10.788], [-1.554, 4.474, 11.356], [-1.586, 4.498, 13.247], [-0.001, 3.581, 13.879], [-0.003, 3.58, 10.743], [3.101, 1.796, 11.375], [3.101, 1.791, 13.271], [4.652, 0.899, 13.876], [4.65, 0.9, 10.795], [1.553, 4.474, 11.351], [1.584, 4.498, 13.248], [3.102, 3.58, 13.866], [3.104, 3.577, 10.739], [0.002, 1.782, 16.42], [0.034, 1.808, 18.321], [1.555, 0.9, 18.953], [1.549, 0.932, 15.776], [0.011, 1.79, 21.505], [0.035, 1.771, 23.451], [1.558, 0.893, 24.063], [1.588, 0.88, 20.844], [-1.561, 4.481, 16.435], [-1.556, 4.476, 18.394], [-0.002, 3.577, 18.964], [-0.003, 3.544, 15.818], [-1.55, 4.482, 21.48], [-1.551, 4.522, 23.384], [-0.004, 3.59, 24.059], [-0.001, 3.617, 20.86], [3.099, 1.792, 16.403], [3.066, 1.815, 18.304], [4.648, 0.903, 18.964], [4.654, 0.934, 15.784], [3.094, 1.792, 21.498], [3.065, 1.77, 23.392], [4.645, 0.896, 24.069], [4.619, 0.881, 20.913], [1.559, 4.478, 16.427], [1.555, 4.438, 18.377], [3.104, 3.573, 18.977], [3.103, 3.544, 15.752], [1.552, 4.471, 21.484], [1.551, 4.479, 23.374], [3.105, 3.582, 24.047], [3.104, 3.577, 20.882], [0.01, 1.787, 26.623], [0.038, 1.81, 28.525], [1.552, 0.902, 29.173], [1.554, 0.93, 25.969], [-1.551, 4.485, 26.649], [-1.551, 4.478, 28.613], [-0.0, 3.573, 29.185], [-0.003, 3.547, 26.007], [3.093, 1.788, 26.627], [3.064, 1.811, 28.524], [4.652, 0.905, 29.178], [4.651, 0.933, 26.036], [1.552, 4.474, 26.647], [1.551, 4.437, 28.596], [3.103, 3.572, 29.184], [3.106, 3.544, 25.999]]}, "run_times": ["r²SCAN+rVV10 relaxation of a strained layer in VASP, 2 runs (32 atoms): 714 to 926 s each on 16 vCPUs (AMD EPYC).", "r²SCAN and HSE06 levels of a strained layer in VASP, 2 runs (32 atoms): 957 to 1,577 s each on 16 vCPUs (Intel Xeon).", "r²SCAN levels of a strained layer, without and with spin–orbit coupling, in VASP, 2 runs (32 atoms): 460 to 665 s each on 16 vCPUs (Intel Xeon).", "r²SCAN relaxation of the superlattice in VASP, 2 runs (96 atoms): 861 to 1,011 s each on 60 vCPUs (AMD EPYC)."]}